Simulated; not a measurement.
{"formula": "CeCuTeS", "space_group": "P2_1/c", "property": "orbital make-up of the electronic states", "method": {"name": "r²SCAN, with Löwdin's projections of the states", "program": "our DFT code", "known_error": "In our tests on 61 crystals, our DFT code and VASP agreed within 0.05 eV on a centre and 1 point on a share nine times in ten, but another choice of orbitals often changes a share by 10 to 60% of itself, and typically moves a centre by 0.1 eV, or by 0.3 for an early metal's d and 0.7 for a metal's p."}, "notes": ["Our DFT code projects the states on free atoms' orbitals, made orthogonal by Löwdin's method, and our own script averages over energy, so counts and shares are approximate.", "A shell's centre is the mean energy of the middle 80% of its filled states, over all its element's atoms, and its marks are the means around their 10% and 90% points. Its count includes its share of the bonds, so a formally empty shell has one too.", "Energies are from the valence-band top, and states are counted down to −12 eV, or −17 for Ce 5d, Te 5s, Te 5p and S 3p. A shell may have gaps between its marks, so its centre is a mean and needn't be a level. Weight in a distant band can pull a mark far out, and the centre too.", "The shares of the highest filled and the lowest empty state are means over any states that are degenerate with them. Those within 0.3 eV can differ, since a flatter band nearby can outweigh that state.", "The rest of the states lies in shells that aren't named, such as most elements' outer s, or in no orbital, as between the atoms. Most metals' empty p shells aren't projected on, so their neighbours' counts and shares take in part of that weight.", "The d shell of Ce is wide enough to take in part of the neighbours' states, so its weight in the filled states can be too high.", "These states are calculated without spin–orbit coupling, which would split Ce 4f and Te 5p.", "The remaining notes are on the crystal's structure and ground state.", "r²SCAN leaves the 4f electron of trivalent Ce at the Fermi level, which can make an insulator a metal. A partly filled 4f shell has several states in r²SCAN, and a calculation can end in one that is up to 0.1 eV per atom above the lowest.", "Beside the open 4f shell of trivalent Ce, Eu or Yb, the gap in r²SCAN usually opens at the 4f levels, and was 4 to 8 times too narrow in our tests on five oxides.", "r²SCAN can choose the wrong magnetic order, or give one to a crystal that really has none."], "values": {"filled_shells": {"Ce 5d": {"electrons_per_atom": 1.9, "centre_eV": null, "lower_mark_eV": null, "upper_mark_eV": -1.4}, "Ce 4f": {"electrons_per_atom": 1.2, "centre_eV": -0.43, "lower_mark_eV": -2.3, "upper_mark_eV": -0.1}, "Cu 3d": {"electrons_per_atom": 9.8, "centre_eV": -2.69, "lower_mark_eV": -4.1, "upper_mark_eV": -1.5}, "Te 5s": {"electrons_per_atom": 1.7, "centre_eV": -11.59, "lower_mark_eV": -11.9, "upper_mark_eV": -9.2}, "Te 5p": {"electrons_per_atom": 4.6, "centre_eV": -3.1, "lower_mark_eV": -5.2, "upper_mark_eV": -1.0}, "S 3p": {"electrons_per_atom": 4.7, "centre_eV": -3.73, "lower_mark_eV": -5.2, "upper_mark_eV": -1.7}}, "shares_within_0.3_eV_of_the_valence_band_top_percent": {"Ce 4f": 92, "Te 5p": 3, "Cu 3d": 1, "Ce 5d": 1, "S 3p": 1, "the rest": 1}, "shares_within_0.3_eV_of_the_conduction_band_bottom_percent": {"Ce 4f": 87, "Ce 5d": 8, "Te 5p": 1, "Cu 3d": 1, "the rest": 2}, "shares_of_the_highest_filled_state_percent": {"Ce 4f": 65, "Te 5p": 21, "Cu 3d": 8, "S 3p": 5, "Ce 5d": 1, "the rest": 1}, "shares_of_the_lowest_empty_state_percent": {"Ce 5d": 57, "Ce 4f": 18, "Te 5p": 8, "Cu 3d": 5, "Te 5s": 2, "the rest": 10}, "other_spins_edge_below_the_valence_band_top_eV": 0.22, "other_spins_edge_above_the_conduction_band_bottom_eV": 0.14, "top_and_bottom_have_opposite_spins": false}, "structure": {"cell": {"a": 6.443, "b": 7.729, "c": 7.486, "beta": 94.71}, "sites": [["Ce", "4e", 0.14, 0.0249, 0.2774], ["Cu", "4e", 0.4292, 0.6533, 0.4567], ["Te", "4e", 0.3793, 0.11, 0.7216], ["S", "4e", 0.0926, 0.727, 0.4997]], "relaxed_in": "r²SCAN", "starting_structure": "a guess, made by putting other elements into another crystal's structure, and relaxing or resizing it with learned potentials"}, "ground_state": {"method": "r²SCAN", "program": "our DFT code", "energy_above_hull_meV_per_atom": 0, "magnetic_order": "ferromagnetic"}, "notes_on_the_results": {"notes": ["Part of Ce 5d lies far down, among the s bands, which pull its lower mark down to −11.2 eV, and can pull its centre too, which comes out at −4.08 eV, so neither is given as a value."]}, "run_times": {"this_property": ["Our DFT code, r²SCAN single point with density of states (16 atoms, 80 k-points, 504-point k-mesh for the density of states, spin-polarised): 9.2 min on 16 vCPUs (Intel Xeon)."]}}